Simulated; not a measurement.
{"material": "amorphous Si₈₇Al₁₃ oxynitride with 33% N", "family": "silicate, aluminate and oxynitride glasses", "design": {"Al": 13, "Mg": 0, "Sr": 0, "La": 0, "Y": 0, "Sc": 0, "Ta": 0, "Ti": 0, "nitrogen": 33}, "nominal_atomic_percent": {"Si": 32.7, "Al": 4.88, "O": 41.82, "N": 20.6}, "method": "A learned potential (a NEP fitted to r²SCAN) cooled 16 melts of about 400 atoms from 4169 K at 7 K/ps in LAMMPS. Anions were kept from pairing in the melts, and any percentage of N in the name is of the anions. The densities and neighbours are the potential's, at 300 K, over the 16 that stayed amorphous. The mean coordination counts the anions around a cation, which lie within 2.4 Å of Al and 2.1 Å of Si, or 0.1 Å more for nitrogen. The neighbours are counted in the same way. The rest are means over small cells, which the potential quenched faster. r²SCAN in the DFT code relaxed the atoms without spin, in a cell whose volume the potential had set, and HSE06 was run on the result. A gap lies between a cell's highest filled and lowest empty levels at Γ, so tail and defect states count. The formation energy is from the elements' crystals and O₂ and N₂ molecules, with no correction. The quench is many orders of magnitude faster than any real melt's, and the glass has no hydrogen or pores, so a deposited film may be denser or lighter. This composition may crystallise, unmix or lose nitrogen when it is really melted.", "check_against_measurements": {"summary": "This method's density was compared with 56 measurements on bulk silicate, aluminate and oxynitride glasses, of which 23 were new after the potential's last refit. It was 4% low on average and 11% low at worst, in the only glass with Ta, and a change between two glasses was off by 3.7% (root mean square). Only one glass had Ti, and every one with nitrogen also had Mg, Sr, Sc, Y or La. The number density is the same quantity over the known mean mass, so it has the same errors. No deposited film was compared, and nor was any gap, formation energy or coordination number.", "properties": {"density": {"bar": "met", "least_change_taken_as_resolved": "8%"}, "number density": {"bar": "met", "least_change_taken_as_resolved": "8%"}}}, "density_g_per_cm3": {"mean": 2.612, "standard_error": 0.01}, "atoms_per_nm3": {"mean": 78.335, "standard_error": 0.299}, "mean_coordination": {"mean": 4.005, "standard_error": 0.004}, "formation_energy_ev_per_atom": {"mean": -2.219, "standard_error": 0.013}, "r2scan_gap_ev": {"mean": 3.68, "standard_error": 0.115}, "hse06_gap_ev": {"mean": 4.636, "standard_error": 0.123}, "each_glass_density_g_per_cm3": [2.593, 2.593, 2.624, 2.604, 2.644, 2.659, 2.658, 2.644, 2.594, 2.587, 2.646, 2.658, 2.563, 2.602, 2.514, 2.603], "neighbours": {"Al": {"O": {"number": 2.604, "distance_angstrom": 1.816}, "N": {"number": 1.479, "distance_angstrom": 1.892}}, "Si": {"O": {"number": 2.312, "distance_angstrom": 1.639}, "N": {"number": 1.682, "distance_angstrom": 1.735}}}, "small_cells": {"asked": 6, "relaxed": 6, "with_hse06": 6, "whose_relaxation_ended_early": 0, "with_crystalline_order": 0}, "run_times": ["a learned potential's quench at 7 K/ps in LAMMPS, 4 melts to a run, 4 runs (399 to 402 atoms): 4,190 to 4,962 s each on 4 vCPUs (AMD EPYC).", "a learned potential's quench of 6 small cells in LAMMPS (80 atoms): 216 s on 4 vCPUs (AMD EPYC).", "r²SCAN relaxation, 6 runs (77 to 80 atoms): 19 to 56 s each on 16 vCPUs (Intel Xeon).", "r²SCAN single point, 6 runs (77 to 80 atoms): 6 to 20 s each on 16 vCPUs (Intel Xeon).", "HSE06 single point, 6 runs (77 to 80 atoms): 17 to 38 s each on 16 vCPUs (Intel Xeon)."]}